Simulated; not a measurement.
{"formula": "(HCl)2(Br2)", "space_group": "P-1", "property": "band gap", "method": {"name": "HSE06, without phonons or spin–orbit coupling, but for the values that name the coupling", "program": "dft", "known_error": ""}, "notes": ["HSE06's band edges were sought on its k-mesh, at points where the ground state's bands lie at or near their edges, and where its own levels pointed to a narrower gap. So a place that symmetry doesn't fix is usually taken from those bands, and is only rough.", "Coordinates of k are in the reciprocal axes of the conventional cell."], "caution": "The crystal's structure or ground state is in some doubt; see the notes after the results.", "values": {"band_gap_eV": 3.59, "gap_type": "indirect", "valence_top_at": "near k = (0.15, −0.47, 0.09)", "conduction_bottom_at": "near k = (0.47, −0.29, 0.45)", "least_direct_gap_eV": 3.69, "least_direct_gap_at": "near k = (0.43, 0.56, −0.29)", "band_gap_with_spin_orbit_eV": 3.52}, "structure": {"cell": {"a": 3.933, "b": 5.735, "c": 6.528, "alpha": 110.66, "beta": 94.87, "gamma": 90.13}, "sites": [["H", "2i", 0.308, 0.2434, 0.0484], ["Br", "2i", 0.4064, 0.698, 0.6], ["Cl", "2i", 0.1509, 0.2029, 0.8543]], "relaxed_in": "r²SCAN+rVV10", "starting_structure": "a calculated one from the Alexandria database"}, "ground_state": {"method": "r²SCAN+rVV10", "program": "dft", "energy_above_hull_meV_per_atom": 22, "band_gap_eV": 2.57, "magnetic_order": "none"}, "notes_on_the_results": {"notes": ["The gap with spin–orbit coupling is HSE06's, less the 0.07 eV that the coupling takes from the gap in r²SCAN on this structure.", "The remaining notes are on the crystal's structure and ground state.", "The crystal's relaxation moved far from the starting structure."]}, "run_times": {"this_property": ["HSE06 single point with band energies (6 atoms, 72 k-points, bands at 10 k-points): 8 s on 16 vCPUs (Intel Xeon).", "r²SCAN single point, 2 runs (6 atoms): 6 s (72 k-points) and 12 s (300 k-points) on 4 vCPUs (Intel Xeon).", "r²SCAN single point with band energies (6 atoms, 72 k-points, bands at 261 k-points): 6 s on 16 vCPUs (Intel Xeon).", "r²SCAN single point with band energies, 2 runs (6 atoms, 72 k-points): 7 s (bands at 45 k-points) and 9 s (bands at 84 k-points) on 4 vCPUs (Intel Xeon).", "r²SCAN+SOC single point with band energies (6 atoms, 72 k-points, with a search for the band edges over many further k-points): 8 s on 16 vCPUs (Intel Xeon).", "Together these used 8.1 vCPU-minutes.", "Of these, the runs added for a study of the band edges with spin–orbit coupling (methods run: r²SCAN, r²SCAN+SOC) used 6.0 vCPU-minutes.", "A calculation may also rest on runs that weren't added for it."]}}